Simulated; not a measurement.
{"formula": "TaVIr2", "space_group": "P4/mmm", "property": "relaxed structure and formation energy", "method": {"name": "r²SCAN", "program": "dft", "known_error": "On magnetic metals in our tests, it missed measured formation enthalpies by 0.08 eV per atom and volumes by 2% on average. Its competing phases and elements may have used any of our builds. Put on one zero, their energies agreed within 0.13 meV per atom in nine of ten, but about one magnetic run in fifty ended in another state."}, "notes": ["A learned potential took the relaxation's first steps, and DFT finished it. No distortion of lower symmetry was looked for, except any that an order of spins or orbitals brings, so the crystal may be unstable against one.", "The values with spin–orbit coupling rest on a further run, with no atom moved and the spins started along c. All the others leave it out.", "The hull is built from a list of measured and predicted phases of these elements, in the same method. Most of those were relaxed by a learned potential and then loosely by DFT, which in a few left the potential's cell as it was.", "In our tests the cohesive energies of 22 transition metals missed by 0.4 eV per atom on average, and a compound carries its elements' errors in proportion.", "The states at the Fermi level are averaged over about 0.1 eV.", "The formation energy is relative to bcc Ta, bcc V and fcc Ir.", "Our list of phases has no other structure of this formula, so none was compared.", "r²SCAN can give a metal moments that are too large, or that the real one lacks, and can choose the wrong order."], "caution": "Some of these results are doubtful; see the notes after them.", "values": {"formation_energy_eV_per_atom": -0.641, "energy_above_hull_meV_per_atom": 17, "cohesive_energy_eV_per_atom": 7.36, "band_gap_eV": 0.0, "states_at_fermi_level_per_eV_per_atom": 0.59, "unenhanced_sommerfeld_coefficient_mJ_per_K2_per_mol_of_atoms": 1.39, "density_g_per_cm3": 17.14, "volume_Å3_per_atom": 14.92, "magnetic_order": "antiferromagnetic", "kind_of_order_is_decided_in_this_method": true, "net_moment_μB_per_formula_unit": 0.0, "formation_energy_with_spin_orbit_eV_per_atom": -0.644, "band_gap_with_spin_orbit_eV": 0.0, "states_at_fermi_level_with_spin_orbit_per_eV_per_atom": 0.6, "dimensions_of_bonding": 3, "is_polar": false, "nearest_neighbours_Å": {"Ta–Ir": 2.74, "V–Ir": 2.74}, "neighbours": {"Ta": "8 Ir at 2.74 Å and 4 V at 2.83 Å [cuboctahedron]", "V": "8 Ir at 2.74 Å and 4 Ta at 2.83 Å [cuboctahedron]", "Ir": "4 Ta at 2.74 Å, 4 V at 2.74 Å and 4 Ir at 2.83 Å [cuboctahedron]"}, "shortest_distances_of_other_pairs_Å": {"Ta–Ta": 3.74, "V–V": 3.74}, "lowest_mixture_of_other_formulas": [{"formula": "TaIr2", "space_group": "I4_1/amd", "share_of_atoms": 0.5, "formation_energy_eV_per_atom": -0.723, "structure_is_from": "our own calculations"}, {"formula": "V3Ir", "space_group": "Pm-3n", "share_of_atoms": 0.333, "formation_energy_eV_per_atom": -0.563, "structure_is_from": "the Materials Project"}, {"formula": "TaIr", "space_group": "Cmcm", "share_of_atoms": 0.167, "formation_energy_eV_per_atom": -0.652, "structure_is_by_analogy": true}], "energy_above_that_mixture_meV_per_atom": 17}, "structure": {"cell": {"a": 3.996, "c": 3.738}, "sites": [["Ta", "1a", 0, 0, 0], ["V", "1c", 0.5, 0.5, 0], ["Ir", "2e", 0, 0.5, 0.5]], "relaxed_in": "r²SCAN", "before_relaxation": {"source": "a calculated one from the Alexandria database", "space_group": "P4/mmm", "cell": {"a": 3.978, "c": 3.81}, "sites": [["Ta", "1a", 0, 0, 0], ["V", "1c", 0.5, 0.5, 0], ["Ir", "2e", 0, 0.5, 0.5]]}}, "notes_on_the_results": {"notes": ["The TaIr in the mixture lies 11 meV per atom below a measured form, which is in space group Pmma (COD 1523600).", "In its magnetic order, a distortion strains the crystal by up to 0.4%, which is averaged out in the structure that is given."]}, "run_times": {"relaxation_and_ground_state": ["The learned potential PET-OMat, first guess at the structure, which DFT may not use (4 atoms): 9 s on 4 vCPUs (AMD EPYC).", "r²SCAN single point, 11 runs: from 8 s (4 atoms, 686 k-points, light settings) to 27 s (8 atoms, 384 k-points, spin-polarised, light settings) on 4 vCPUs (Intel Xeon), summing to 3.0 min.", "r²SCAN single point (8 atoms, 800 k-points, spin-polarised): 24 s on 16 vCPUs (Intel Xeon).", "r²SCAN relaxation (4 atoms, 600 k-points, spin-polarised, 5 steps): 15 s on 4 vCPUs (Intel Xeon).", "r²SCAN relaxation, 3 runs (spin-polarised): from 8 s (8 atoms, 300 k-points, 4 steps) to 14 s (8 atoms, 800 k-points, 5 steps) on 16 vCPUs (AMD EPYC), summing to 34 s.", "r²SCAN single point with band energies (8 atoms, 800 k-points, bands at 283 k-points, spin-polarised): 23 s on 16 vCPUs (Intel Xeon).", "r²SCAN single point with density of states (8 atoms, 192 k-points, 1,536-point k-mesh for the density of states, spin-polarised): 11 s on 16 vCPUs (AMD EPYC).", "r²SCAN+SOC single point with density of states (8 atoms, 192 k-points, 1,536-point k-mesh for the density of states): 39 s on 16 vCPUs (Intel Xeon).", "Together these used 48 vCPU-minutes."]}}